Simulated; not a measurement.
{"series": "Capture at the (-1/-2) level of Y_Al in α-Al₂O₃, alone and with a neighbouring defect", "what_changes": "the neighbour", "about": "These values are gathered from the members' own records, and the series may have further members that aren't given here. A pair of members is compared in the methods that have both. The methods disagree on it if two put it in opposite orders, each by more than any stated margin, and it's otherwise too close to tell if one is within that margin. Signs are counted likewise. A percentage is null where the mean size is within the margin. Agreement between methods doesn't show that they're right.", "quantities": [{"quantity": "the level above the valence band, in eV", "methods_and_checks": ["DFT, in supercells of 120 to 224 sites, with the screened hybrid HSE06, r²SCAN with 1/ε∞ of exact exchange (DD-r²SCAN), the middle-range hybrid HISS and plain r²SCAN. Each has its own band edges and its own curves, along the line between the two charges' minima. A small v is a vacancy. HSE06's levels passed their lab check, missing 55 measured ones, mostly in Si, Ge and GaN, by 0.13 eV on average (10% of the gap), while HISS's and r²SCAN's failed it. HSE06's differences within a host missed by 0.14 eV, nearly their own mean size, its only three in oxides were about 0.4 eV too shallow, and no gate oxide or silicon nitride was checked."], "members": [{"member": "Y_Al–v_Al", "note": "-2 is never the stable charge. Its own record has further notes.", "HSE06": 2.01, "DD-r²SCAN": 2.93, "HISS": 2.69, "r²SCAN": 0.83}, {"member": "Y_Al–v_O", "note": "Its own record has further notes.", "HSE06": 7.8, "DD-r²SCAN": 9.09, "HISS": 8.61, "r²SCAN": 7.13}, {"member": "F_O–Y_Al", "note": "Its own record has further notes. In F_O–Y_Al(-1), F has left its site. In F_O–Y_Al(-2), F has left its site.", "HSE06": 7.5, "DD-r²SCAN": 8.62, "HISS": 8.27, "r²SCAN": 6.65}, {"member": "Ga_Al–Y_Al", "note": "-1 is never the stable charge.", "HSE06": 6.92, "DD-r²SCAN": 8.15, "HISS": 7.67, "r²SCAN": 6.14}, {"member": "Ge_Al–Y_Al", "note": "-2 is never the stable charge.", "HSE06": 7.36, "DD-r²SCAN": 8.42, "HISS": 8.05, "r²SCAN": 6.54}, {"member": "La_Al–Y_Al", "note": "Its own record has further notes. It's outside the gap in r²SCAN.", "HSE06": 7.99, "DD-r²SCAN": 9.27, "HISS": 8.82, "r²SCAN": 7.3}], "agreement": {"margin": 0.03, "all methods": {"on_each_member's_sign": {"agree": 6, "disagree": 0}, "on_each_pair's_order": {"agree": 15, "disagree": 0}}, "DD-r²SCAN against HSE06": {"on_each_member's_sign": {"agree": 6, "disagree": 0}, "on_each_pair's_order": {"agree": 15, "disagree": 0}, "mean_difference": 1.15, "mean_absolute_difference_as_percent_of_the_mean_size": 17.4, "mean_absolute_difference_in_changes_between_members_as_percent_of_their_mean_size": 8.0}, "HISS against HSE06": {"on_each_member's_sign": {"agree": 6, "disagree": 0}, "on_each_pair's_order": {"agree": 15, "disagree": 0}, "mean_difference": 0.755, "mean_absolute_difference_as_percent_of_the_mean_size": 11.4, "mean_absolute_difference_in_changes_between_members_as_percent_of_their_mean_size": 3.5}, "r²SCAN against HSE06": {"on_each_member's_sign": {"agree": 6, "disagree": 0}, "on_each_pair's_order": {"agree": 15, "disagree": 0}, "mean_difference": -0.832, "mean_absolute_difference_as_percent_of_the_mean_size": 12.6, "mean_absolute_difference_in_changes_between_members_as_percent_of_their_mean_size": 9.4}}}, {"quantity": "the mean of the two charges' relaxation energies, in eV", "methods_and_checks": ["DFT, in supercells of 120 to 224 sites, with the screened hybrid HSE06, r²SCAN with 1/ε∞ of exact exchange (DD-r²SCAN), the middle-range hybrid HISS and plain r²SCAN. Each has its own band edges and its own curves, along the line between the two charges' minima. A small v is a vacancy. These missed their lab check: 20 in HSE06, mostly in GaN, were too large by 0.17 eV on average (53% of their mean), as an offset and not a factor, though changes within a host were good to 28%."], "members": [{"member": "Y_Al–v_Al", "note": "-2 is never the stable charge. Its own record has further notes.", "HSE06": 3.49, "DD-r²SCAN": 4.01, "HISS": 4.13, "r²SCAN": 2.67}, {"member": "Y_Al–v_O", "note": "Its own record has further notes.", "HSE06": 1.19, "DD-r²SCAN": 1.25, "HISS": 1.27, "r²SCAN": 1.14}, {"member": "F_O–Y_Al", "note": "Its own record has further notes. In F_O–Y_Al(-1), F has left its site. In F_O–Y_Al(-2), F has left its site. HSE06's and r²SCAN's rest on an extended curve.", "HSE06": 1.55, "DD-r²SCAN": 1.66, "HISS": 1.65, "r²SCAN": 1.52}, {"member": "Ga_Al–Y_Al", "note": "-1 is never the stable charge.", "HSE06": 1.56, "DD-r²SCAN": 1.66, "HISS": 1.68, "r²SCAN": 1.5}, {"member": "Ge_Al–Y_Al", "note": "-2 is never the stable charge. HSE06's and r²SCAN's rest on an extended curve.", "HSE06": 1.78, "DD-r²SCAN": 2.04, "HISS": 2.02, "r²SCAN": 1.7}, {"member": "La_Al–Y_Al", "note": "Its own record has further notes. HSE06's rests on an extended curve. In r²SCAN the relaxation energy of La_Al–Y_Al(-2) is from a calculated point that the curves leave out, where the carrier has partly spread.", "HSE06": 1.75, "DD-r²SCAN": 1.89, "HISS": 1.91, "r²SCAN": 1.57}], "agreement": {"margin": 0.03, "all methods": {"on_each_member's_sign": {"agree": 6, "disagree": 0}, "on_each_pair's_order": {"agree": 13, "disagree": 0, "too_close_to_tell": 2}}, "DD-r²SCAN against HSE06": {"on_each_member's_sign": {"agree": 6, "disagree": 0}, "on_each_pair's_order": {"agree": 13, "disagree": 0, "too_close_to_tell": 2}, "mean_difference": 0.198, "mean_absolute_difference_as_percent_of_the_mean_size": 10.5, "mean_absolute_difference_in_changes_between_members_as_percent_of_their_mean_size": 22.7}, "HISS against HSE06": {"on_each_member's_sign": {"agree": 6, "disagree": 0}, "on_each_pair's_order": {"agree": 13, "disagree": 0, "too_close_to_tell": 2}, "mean_difference": 0.223, "mean_absolute_difference_as_percent_of_the_mean_size": 11.8, "mean_absolute_difference_in_changes_between_members_as_percent_of_their_mean_size": 26.3}, "r²SCAN against HSE06": {"on_each_member's_sign": {"agree": 6, "disagree": 0}, "on_each_pair's_order": {"agree": 13, "disagree": 0, "too_close_to_tell": 2}, "mean_difference": -0.203, "mean_absolute_difference_as_percent_of_the_mean_size": 10.8, "mean_absolute_difference_in_changes_between_members_as_percent_of_their_mean_size": 35.2}}}, {"quantity": "the classical barrier to capturing an electron, in eV, where the level is in the gap and the curves give one under 2.5", "methods_and_checks": ["DFT, in supercells of 120 to 224 sites, with the screened hybrid HSE06, r²SCAN with 1/ε∞ of exact exchange (DD-r²SCAN), the middle-range hybrid HISS and plain r²SCAN. Each has its own band edges and its own curves, along the line between the two charges' minima. A small v is a vacancy. These missed their lab check: half of 16 in HSE06 were 0.12 to 2.3 eV where the measured activation energy is under 0.09, so a high one doesn't show that the real capture is slow."], "members": [{"member": "Y_Al–v_Al", "note": "-2 is never the stable charge. Its own record has further notes. HSE06's, DD-r²SCAN's and HISS's rest on an extended curve."}, {"member": "Y_Al–v_O", "note": "Its own record has further notes.", "DD-r²SCAN": 0.01, "HISS": 0.04}, {"member": "F_O–Y_Al", "note": "Its own record has further notes. In F_O–Y_Al(-1), F has left its site. In F_O–Y_Al(-2), F has left its site.", "DD-r²SCAN": 0.01, "HISS": 0.06}, {"member": "Ga_Al–Y_Al", "note": "-1 is never the stable charge.", "HSE06": 0.02, "DD-r²SCAN": 0.02, "HISS": 0.0, "r²SCAN": 0.04}, {"member": "Ge_Al–Y_Al", "note": "-2 is never the stable charge. DD-r²SCAN's and HISS's rest on an extended curve.", "DD-r²SCAN": 0.04, "HISS": 0.09}, {"member": "La_Al–Y_Al", "note": "Its own record has further notes."}]}]}